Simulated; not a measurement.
{"formula": "YAg7F12", "space_group": "P-1", "property": "magnetic ground state among collinear orders", "method": {"name": "r²SCAN", "program": "dft", "known_error": "On insulators without a U in our tests, it told rightly whether a magnet has a net moment or is an antiferromagnet in 124 of 135, missed measured ordered moments by 0.4 μB on average, and gave an order to 9 of 22 that really have none. Its competing phases and elements may have used any of our builds. Put on one zero, their energies agreed within 0.13 meV per atom in nine of ten, but about one magnetic run in fifty ended in another state."}, "notes": ["The moments are spins alone, and a site's is that within a sphere whose radius is about 0.4 of its atom's shortest bond.", "A label such as Ag3 counts that element's sites, in the structure's order."], "caution": "Some of these results are doubtful; see the notes after them.", "structure": {"cell": {"a": 6.486, "b": 7.057, "c": 7.5, "alpha": 89.52, "beta": 79.52, "gamma": 66.35}, "sites": [["Ag", "1a", 0, 0, 0], ["Ag", "2i", 0.0371, 0.4974, 0.199], ["Ag", "2i", 0.448, 0.4188, 0.7974], ["Ag", "2i", 0.4655, 0.9196, 0.7763], ["Y", "1b", 0, 0, 0.5], ["F", "2i", 0.0102, 0.795, 0.7166], ["F", "2i", 0.0999, 0.1674, 0.6837], ["F", "2i", 0.2614, 0.6709, 0.9963], ["F", "2i", 0.3231, 0.2262, 0.9622], ["F", "2i", 0.3692, 0.8491, 0.3868], ["F", "2i", 0.3855, 0.4087, 0.3388]], "relaxed_in": "r²SCAN", "starting_structure": "a calculated one from the Alexandria database"}, "values": {"magnetic_order": "antiferromagnetic", "kind_of_order_is_decided_in_this_method": true, "net_moment_μB_per_formula_unit": 0.0, "site_moments_μB": {"Ag3": [0.49, -0.49], "F5": [0.07, -0.07], "F4": [0.09, -0.09], "F3": [0.1, -0.1], "F6": [0.12, -0.12]}, "list_of_orders": [{"order": "the ground state's order (spins opposed in all of the Ag3–Ag3 pairs at 3.53 Å, none at 4.59 Å, none at 5.71 Å and 2/3 at 6.48 Å)", "energy_meV_per_magnetic_atom": -4.0}, {"order": "spins opposed in none of the Ag3–Ag3 pairs at 3.53 Å, all at 4.59 Å, none at 5.71 Å and 1/3 at 6.48 Å", "energy_meV_per_magnetic_atom": -3.9}, {"order": "spins opposed in none of the Ag3–Ag3 pairs at 3.53 Å, none at 4.59 Å, none at 5.71 Å and 1/3 at 6.48 Å", "energy_meV_per_magnetic_atom": -3.9}, {"order": "spins opposed in all of the Ag3–Ag3 pairs at 3.53 Å, all at 4.59 Å, all at 5.71 Å and none at 6.48 Å", "energy_meV_per_magnetic_atom": -3.4}, {"order": "parallel spins", "energy_meV_per_magnetic_atom": 0}]}, "ground_state": {"method": "r²SCAN", "program": "dft", "energy_above_hull_meV_per_atom": 72}, "notes_on_the_results": {"notes": ["By their coarse meshes of k-points, the list's energies can be several meV off.", "The crystal's relaxation began in space group R-3 with 20 atoms in the primitive cell, and didn't keep that symmetry.", "Spins are opposed in all of the Ag3–Ag3 pairs at 3.53 Å and in none at 4.59 Å. The spins form (111) layers 1.6 to 3.2 Å apart, two up and two down.", "This is the lowest state found from 34 collinear starts. The list's distances and energies, per magnetic atom, are from rougher runs with fewer k-points, on one structure close to the final one. With the two compared states relaxed and with the full k-points, this state lies 3.7 meV per magnetic atom below parallel spins. The list leaves out further states. The atoms that count as magnetic here are 2/7 of the Ag.", "Without a U, the gap in r²SCAN of a compound with moments on an open d shell can be several times too narrow."]}}